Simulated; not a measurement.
{"formula": "KNaTe", "space_group": "Pnma", "property": "lattice thermal conductivity", "of": {"temperature_K": 300}, "method": {"name": "the phonons' Boltzmann equation with three-phonon, four-phonon and isotope scattering, and wave-like tunnelling between branches, on forces from r²SCAN+rVV10", "program": "The DFT code, phono3py 4.13 and FourPhonon 1.3, with our own scripts for the force constants", "known_error": "In our test of r²SCAN near 300 K on 44 crystals that are bonded in three dimensions, it lay typically 13% above single crystals' measured values and 50% above polycrystals', and one in ten was off by a factor of 2."}, "notes": ["The conductivity is a mean over directions, for the perfect lattice as it is at 0 K, whether or not that survives to this temperature.", "The force constants were fitted to the forces in 118 randomly displaced supercells, with Born charges found by perturbation theory with r²SCAN.", "The strongest bonds set the cubic forces' share, which says little of a loosely held atom.", "The carriers' medians are weighted by the heat that each mode carries, and that of the free path needn't be the product of the other two. These medians follow whichever modes still carry the heat, so more scattering can raise them.", "Branches are counted from the lowest at each wavevector.", "The phonons' mesh has 637 wavevectors, and a listed mode's share of the heat is that of all its equivalent wavevectors together. The modes nearest Γ also stand for the longer waves that the mesh misses, so their shares, and those of the lowest frequencies, depend on the mesh.", "Tunnelling between branches is in the conductivity, and is left out of the shares of the heat and of the medians.", "Wavevectors q are in the reciprocal axes of the conventional cell.", "The values leave out spin–orbit coupling.", "The remaining notes are on the crystal's structure and ground state.", "The gap in r²SCAN+rVV10 is typically 20 to 30% too narrow, by our tests.", "With spin–orbit coupling a gap in r²SCAN+rVV10 is usually too narrow, so it needn't be nearer the real one than the gap without."], "structure": {"cell": {"a": 8.497, "b": 5.112, "c": 9.17}, "sites": [["K", "4c", 0.0104, 0.25, 0.1895], ["Na", "4c", 0.1479, 0.25, 0.5753], ["Te", "4c", 0.2773, 0.25, 0.8959]], "relaxed_in": "r²SCAN+rVV10", "starting_structure": "a measured one from the Crystallography Open Database"}, "values": {"conductivity_W_per_m_K": 1.3, "conductivity_by_axis_W_per_m_K": {"a": 1.2, "b": 1.5, "c": 1.3}, "isotopically_pure_conductivity_W_per_m_K": 1.4, "conductivity_in_100_nm_grains_W_per_m_K": 1.0, "conductivity_by_axis_within_one_100_nm_grain_W_per_m_K": {"a": 0.86, "b": 1.2, "c": 0.99}, "frequency_below_which_heat_is_carried_in_100_nm_grains_cm-1": {"50%": 40, "90%": 75}, "percent_of_heat_by_the_lowest_three_branches_in_100_nm_grains": 64, "lattice_thermal_diffusivity_mm2_per_s": 1.1, "isochoric_heat_capacity_MJ_per_m3_K": 1.22, "heat_carriers": {"median_free_path_nm": 20, "median_speed_km_per_s": 1.7, "median_lifetime_ps": 11, "percent_of_heat_capacity_that_carries_half_the_heat": 1.4}, "frequency_below_which_heat_is_carried_cm-1": {"50%": 33, "90%": 70}, "percent_of_heat_by_frequency_cm-1": {"0 to 20": 24, "20 to 30": 19, "30 to 40": 18, "40 to 50": 11, "50 to 60": 9, "60 to 70": 9, "70 to 80": 4, "80 to 90": 1, "over 90": 4}, "percent_of_heat_by_branch": {"1": 25, "2": 20, "3": 27, "4": 5, "5": 4, "6": 4, "7 to 36": 15}, "modes_that_carry_the_most_heat": [{"branch": 3, "at": "q = (1/7, 0, 0)", "equivalent_wavevectors": 2, "frequency_cm-1": 18, "speed_km_per_s": 3.1, "lifetime_ps": 73, "percent_of_heat": 3.6}, {"branch": 3, "at": "q = (0, 0, 1/7)", "equivalent_wavevectors": 2, "frequency_cm-1": 16, "speed_km_per_s": 3.0, "lifetime_ps": 69, "percent_of_heat": 2.9}, {"branch": 3, "at": "q = (0, 1/13, 0)", "equivalent_wavevectors": 2, "frequency_cm-1": 17, "speed_km_per_s": 3.3, "lifetime_ps": 49, "percent_of_heat": 2.4}, {"branch": 3, "at": "q = (1/7, 1/13, 1/7)", "equivalent_wavevectors": 8, "frequency_cm-1": 31, "speed_km_per_s": 3.2, "lifetime_ps": 15, "percent_of_heat": 2.4}, {"branch": 3, "at": "q = (0, 1/13, 1/7)", "equivalent_wavevectors": 4, "frequency_cm-1": 26, "speed_km_per_s": 3.5, "lifetime_ps": 23, "percent_of_heat": 2.3}, {"branch": 1, "at": "q = (1/7, 1/13, 0)", "equivalent_wavevectors": 4, "frequency_cm-1": 14, "speed_km_per_s": 1.8, "lifetime_ps": 80, "percent_of_heat": 2.1}, {"branch": 3, "at": "q = (1/7, 0, 1/7)", "equivalent_wavevectors": 4, "frequency_cm-1": 24, "speed_km_per_s": 3.0, "lifetime_ps": 25, "percent_of_heat": 1.9}, {"branch": 1, "at": "q = (1/7, 0, 1/7)", "equivalent_wavevectors": 4, "frequency_cm-1": 14, "speed_km_per_s": 1.7, "lifetime_ps": 72, "percent_of_heat": 1.9}], "heat_capacity_weighted_anharmonic_linewidth_percent_of_frequency": 2.5, "cubic_forces_at_classical_thermal_displacements_percent_of_harmonic": 26, "four_phonon_percent_of_heat_carrying_phonons_scattering": 11, "tunnelling_percent_of_conductivity": 7}, "ground_state": {"method": "r²SCAN+rVV10", "program": "dft", "energy_above_hull_meV_per_atom": 0, "magnetic_order": "none"}, "notes_on_the_results": {"notes": ["The conductivity would be 12% higher without four-phonon scattering, and unchanged in the relaxation-time approximation.", "Our own correction for the longest sound waves, which phono3py's mesh samples poorly, gives 11% of the conductivity.", "The grains' walls are taken to scatter every phonon. The conductivity in grains includes 0.10 W/(m K) of tunnelling, which was calculated again with the walls' scattering added to the modes' widths. The values by axis within one grain include tunnelling.", "Tunnelling isn't calculated again for the mean values without four-phonon scattering and with one isotope of each element, but is held at 0.10 W/(m K).", "By the fitted force constants, the lowest optical mode at Γ is 46 cm⁻¹, moving the atoms mostly along c, with 81% of its kinetic energy on Te and 13% on K; and the lowest mode of the waves that double the cell, at q = (1/2, 0, 0), is 31 cm⁻¹, moving the atoms mostly along c, with 71% of its kinetic energy on Te and 20% on K. Under 40 cm⁻¹ the fit can be off by tens of cm⁻¹, and can hide a weak instability. A mode can be low because its atoms are heavy, so these shares needn't show which atom is held most loosely.", "A separate calculation of its harmonic spectrum, by frozen waves, found no imaginary mode at its own wavevectors.", "The remaining notes are on the crystal's structure and ground state.", "An estimate puts this formula's other structure higher. It rests on a stored DFT result in the DFT code's r²SCAN, shifted by a fit to the scale of the DFT code's r²SCAN+rVV10. Only the shift depends on a structure that a learned potential relaxed."]}, "run_times": {"this_property": ["Drawing of randomly displaced supercells: 1 s on 4 vCPUs (AMD EPYC).", "r²SCAN+rVV10 single point, 122 runs: from 8 s (48 atoms, 4 k-points) to 38 s (60 atoms, 2×2×2 k-mesh) on 16 vCPUs (AMD EPYC), summing to 30 min.", "r²SCAN DFPT permittivity and Born charges with their ground state (12 atoms, 54 k-points, further k-points of its own for the field's response): 31 s on 16 vCPUs (AMD EPYC).", "phono3py and FourPhonon, phonon Boltzmann transport with three-phonon scattering and randomly sampled four-phonon processes, after a fit of force constants to given forces (12 atoms, 637 three-phonon q-points): 3.2 min on 16 vCPUs (AMD EPYC).", "Together these used 9.1 vCPU-hours."]}}